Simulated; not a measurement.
{"formula": "MgNb2S4", "space_group": "Pnnm", "property": "surface energy and band edges", "of": {"face": "(1 0 0)", "termination": "2 S, with MgNb2 at 1.01 Å beneath it as cut"}, "method": {"name": "r²SCAN on a slab, with HSE06 for the band edges that are marked so", "program": "dft", "known_error": "In our tests on ten faces, ionisation energies were on average 0.4 eV off in HSE06 and 0.8 in r²SCAN, and up to 1.1 and 1.7 too low (MgO), and seven faces' affinities 0.3 and 0.4 eV off on average, and up to 0.9 and 1.2; the surface energy is untested."}, "notes": ["The band edges given are the crystal's own.", "The surface stress is rough: in our test on one face of a metal, it went from 0.8 to 1.9 N/m with the mesh and the thickness.", "The cut breaks 9.2 Nb–S (2.48 to 2.51 Å) and 4.6 Mg–S (2.52 Å) bonds per nm², besides 9.2 Nb–Nb (3.36 Å) contacts, for the two new faces together.", "The slab is bare and stoichiometric. A learned potential (PET-OMat) chose its cut and starting positions, from which r²SCAN relaxed it, with its middle held. A reconstruction may have been missed."], "caution": "Some of these results are doubtful; see the notes after them.", "values": {"surface_energy_J_per_m2": 1.61, "ionisation_energy_eV": 4.8, "electron_affinity_eV": 4.17, "ionisation_energy_hse06_eV": 4.88, "electron_affinity_hse06_eV": 3.95, "work_function_eV": 4.83, "gap_at_face_eV": 0.0, "tensile_surface_stress_averaged_over_directions_N_per_m": 0.6, "outer_atoms_move_out_from_slab_middle_A": {"S": 0.05}}, "structure": {"cell": {"a": 5.802, "b": 12.895, "c": 3.386}, "sites": [["Mg", "2a", 0, 0, 0], ["Nb", "4g", 0.0077, 0.2519, 0], ["S", "4g", 0.3273, 0.8714, 0], ["S", "4g", 0.3261, 0.6275, 0]], "relaxed_in": "r²SCAN", "starting_structure": "a guess, made by putting other elements into another crystal's structure, and relaxing or resizing it with learned potentials", "slab": {"atoms": 42, "thickness_A": 17.4, "surface_cell": {"a": 3.39, "b": 12.89, "gamma": 90.0}}}, "ground_state": {"method": "r²SCAN", "program": "dft", "energy_above_hull_meV_per_atom": 0, "magnetic_order": "none"}, "notes_on_the_results": {"notes": ["The face has states of its own at the Fermi level. Moments or a larger reconstruction could open a gap and lower the energy.", "HSE06 was run on a mesh that is coarse for a slab with no gap, so its band edges are less sure.", "Another cut of this face gives 1.39 J/m².", "The remaining notes are on the crystal's structure and ground state.", "At its size, the gap in r²SCAN is typically 20 to 40% too narrow, by our tests, and can be under half the real one."]}, "run_times": {"this_property": ["The learned potential PET-OMat, first guess at the structure, which DFT may not use (14 atoms): 10 s on 4 vCPUs (AMD EPYC).", "The learned potential PET-OMat, screening and relaxations of candidate slabs, 3 runs (at most 128 atoms): from 60 s (1 face) to 4.7 min (15 faces) on 16 vCPUs, summing to 7.1 min.", "r²SCAN relaxation in a fixed cell, 11 runs (cell with vacuum): from 14 s (28 atoms, 14 k-points, 6 steps) to 84 s (70 atoms, 22 k-points, 5 steps) on 16 vCPUs, summing to 8.9 min.", "r²SCAN single point, 14 runs: from 8 s (28 atoms, 25 k-points, cell with vacuum) to 4.2 min (70 atoms, 48 k-points, cell with vacuum) on 16 vCPUs, summing to 14 min.", "r²SCAN single point, 2 runs (28 atoms, cell with vacuum): 30 s (9 k-points) and 52 s (12 k-points) on 4 vCPUs (Intel Xeon).", "r²SCAN single point with band energies (56 atoms, 25 k-points, bands at 13 k-points, cell with vacuum): 70 s on 16 vCPUs (Intel Xeon).", "r²SCAN single point with band energies, 2 runs (14 atoms, bands at 1 k-point): 13 s (64 k-points) and 14 s (135 k-points) on 4 vCPUs (Intel Xeon).", "HSE06 single point with band energies (14 atoms, 64 k-points, bands at 4 k-points): 29 s on 16 vCPUs (AMD EPYC).", "HSE06 single point (14 atoms, 64 k-points): 54 s on 16 vCPUs (AMD EPYC).", "HSE06 single point, 4 runs (cell with vacuum): from 59 s (28 atoms, 9 k-points) to 4.7 min (56 atoms, 6 k-points) on 16 vCPUs, summing to 9.8 min.", "Together these used 11 vCPU-hours.", "These runs were for 4 cuts of its faces together."]}}